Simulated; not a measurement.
{"formula": "La3Ag2", "space_group": "I4/mmm", "property": "plasma frequency and Fermi velocity", "method": {"name": "r²SCAN", "program": "The DFT code and BoltzTraP2 26.3.1", "known_error": "In our tests on 28 metals, its plasma frequencies missed the measured ones by 13% in the median and were mostly too high, most of all in the magnets Fe and FeSn, at 1.7 and 2.6 times the measured."}, "notes": ["BoltzTraP2 interpolated the bands from 200 irreducible k-points. The sums over the Fermi surface are at 300 K, without spin–orbit coupling. The plasma frequency is Drude's, unscreened. All electrons are taken to have one mean free path λ, which isn't calculated. Correlations that make electrons heavier are left out.", "These are the figures of the magnetic order that is given, and can change much with that order.", "The remaining notes are on the crystal's structure and ground state.", "r²SCAN can give a metal moments that are too large, or that the real one lacks, and can choose the wrong order."], "structure": {"cell": {"a": 3.835, "c": 20.441}, "sites": [["La", "2a", 0, 0, 0], ["La", "4e", 0, 0, 0.1836], ["Ag", "4e", 0, 0, 0.4058]], "relaxed_in": "r²SCAN", "starting_structure": "a calculated one from the Alexandria database"}, "values": {"plasma_frequency_eV": 3.34, "rms_fermi_velocity_1e5_m_per_s": 3.75, "resistivity_times_mean_free_path_1e-16_ohm_m2": 17.5, "lowest_plasma_frequency_eV": 1.53, "highest_plasma_frequency_eV": 3.95, "resistivity_times_mean_free_path_along_best_axis_1e-16_ohm_m2": 12.5, "resistivity_times_mean_free_path_along_worst_axis_1e-16_ohm_m2": 88.7}, "ground_state": {"method": "r²SCAN", "program": "dft", "energy_above_hull_meV_per_atom": 7, "magnetic_order": "antiferromagnetic"}, "notes_on_the_results": {"notes": ["The plasma frequency is 3.95 eV in the ab plane and 1.53 along c, with a root mean square of 3.34. On their own k-mesh, these sums have 0.91 states per eV and atom at the Fermi level.", "The resistivity times λ is 12.5 × 10⁻¹⁶ Ω m² in the ab plane and 88.7 along c, with a harmonic mean of 17.5."]}, "run_times": {"this_property": ["r²SCAN single point with band energies, 5 runs (10 atoms, 392 k-points, spin-polarised): from 30 s (bands at 44 k-points) to 91 s (bands at 320 k-points) on 16 vCPUs (AMD EPYC), summing to 4.5 min.", "BoltzTraP2, band interpolation and Boltzmann transport, 3 runs (10 atoms, 18 bands): from 3 s (44 irreducible k-points) to 5 s (200 irreducible k-points) on 4 vCPUs (AMD EPYC), summing to 12 s.", "Together these used 73 vCPU-minutes."]}}